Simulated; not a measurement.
{"formula": "Ti6Co7Al16", "space_group": "Fm-3m", "property": "magnetic ground state among collinear orders", "method": {"name": "r²SCAN", "program": "dft", "known_error": "On metals of V to Ni other than oxides and halides in our tests, it told rightly whether a magnet has a net moment or is an antiferromagnet in 82 of 96, made strong magnets' net moments 14% too large on average, and gave moments to 13 of 22 that have no magnetic order. Its competing phases and elements may have used one too. Put on one zero, their energies agreed within 0.13 meV per atom in nine of ten, but about one magnetic run in fifty ended in another state."}, "notes": ["The moments are spins alone, and a site's is that within a sphere whose radius is about 0.4 of its atom's shortest bond.", "A label such as Co1 counts that element's sites, in the structure's order.", "Moments that are too large can reverse the polarisation's sign, as they do in iron.", "r²SCAN puts the magnetic metals Cr, Fe and Co too low in energy beside many of their compounds, so one that has been made can seem unstable, most of all where that element is among its competing phases.", "In our tests r²SCAN made most magnetic metals' net moments too large, a few by over half. A weak moment can be several times too large, and even a large one may not be real."], "caution": "Some of these results are doubtful; see the notes after them.", "values": {"magnetic_order": "ferrimagnetic", "kind_of_order_is_decided_in_this_method": true, "net_moment_μB_per_formula_unit": 3.73, "magnetisation_T": 0.11, "site_moments_μB": {"Ti": 0.31, "Co1": -0.32, "Co2": 0.25}, "spin_polarisation_at_fermi_level_percent": -51, "list_of_orders": [{"order": "the ground state's order (spins opposed in all of the Co1–Ti pairs at 3.62 Å, none of the Co2–Co2 pairs at 4.13 Å, none of the Ti–Ti pairs at 5.11 Å and none of the Co2–Co2 pairs at 5.84 Å)", "energy_meV_per_magnetic_atom": 0}, {"order": "spins opposed in 2/3 of the Ti–Ti pairs at 5.11 Å and 1/3 of the Co2–Co2 pairs at 5.84 Å (0.2 μB on only 2/7 of the Co)", "energy_meV_per_magnetic_atom": 4.3}, {"order": "spins opposed in all of the Co2–Co2 pairs at 5.84 Å (no moment on Ti and 0.3 μB on only 2/7 of the Co)", "energy_meV_per_magnetic_atom": 11.3}]}, "structure": {"cell": {"a": 11.686}, "sites": [["Ti", "24e", 0.3094, 0, 0], ["Co", "4a", 0, 0, 0], ["Co", "24d", 0, 0.25, 0.25], ["Al", "32f", 0.1186, 0.1186, 0.1186], ["Al", "32f", 0.338, 0.338, 0.338]], "relaxed_in": "r²SCAN", "starting_structure": "a calculated one from the Materials Project"}, "ground_state": {"method": "r²SCAN", "program": "dft", "energy_above_hull_meV_per_atom": 23}, "notes_on_the_results": {"notes": ["By their coarse meshes of k-points, the list's energies can be several meV off.", "The polarisation is averaged over about 0.1 eV, and is negative since it favours the minority spin.", "Spins are parallel out to 3.15 Å, and opposed in all of the Co1–Ti pairs at 3.62 Å and in all of the Co1–Co2 pairs at 4.13 Å. DFT often gives a metal weak moments that the real one lacks, so this one's may not be real.", "This is the lowest state found from 42 collinear starts. The list's distances and energies, per Ti or Co atom, are from rougher runs with fewer k-points, on the structure relaxed from parallel spins. Some spins of a parallel start turned over by themselves, so there is no relaxed parallel state to compare with. One of the rougher runs did end with its spins parallel on Co2 (no moment on Ti and 0.2 μB on only 2/7 of the Co), at +13.5 on the list's scale. The list leaves out further states, from +11.4 up."]}}